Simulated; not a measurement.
{"formula": "NaBrO3", "space_group": "P2_13", "property": "lattice thermal conductivity", "of": {"temperature_K": 600}, "method": {"name": "the phonons' Boltzmann equation with three-phonon, four-phonon and isotope scattering, and wave-like tunnelling between branches, on forces from r²SCAN", "program": "The DFT code, phono3py 4.13 and FourPhonon 1.3, with our own scripts for the force constants", "known_error": "In our tests near 300 K, some in PBEsol, crystals that were too anharmonic for this method or had imaginary modes came out at 0.3 to 4 times the measured value."}, "notes": ["Wavevectors q are in the reciprocal axes of the conventional cell.", "The remaining notes are on the crystal's structure and ground state.", "The gap in r²SCAN is typically 20 to 30% too narrow, by our tests."], "caution": "Some of these results are doubtful; see the notes after them.", "structure": {"cell": {"a": 6.671}, "sites": [["Na", "4a", 0.0774, 0.0774, 0.0774], ["Br", "4a", 0.4039, 0.4039, 0.4039], ["O", "12b", 0.0058, 0.2147, 0.4017]], "relaxed_in": "r²SCAN", "starting_structure": "a measured one from the Crystallography Open Database"}, "values": {"conductivity_W_per_m_K": null}, "ground_state": {"method": "r²SCAN", "program": "dft", "energy_above_hull_meV_per_atom": 127, "magnetic_order": "none"}, "notes_on_the_results": {"notes": ["The conductivity isn't settled, since at 600 K the calculated widths of its phonons are on average 13.6% of their frequencies, and we trust this perturbation theory only up to 8%. Without four-phonon scattering, whose calculated rates are unsure once they are so high, the mean width would be 5.6%. The fitted force constants give no imaginary phonon.", "The solution itself came to 0.82 W/(m K), as a mean over directions. That and the figures below may be far off, and count as no values. In our tests, crystals that were too anharmonic mostly came out at 0.4 to 0.9 times their measured conductivities, but CuI at 4 times. The force constants were fitted to the forces in 70 randomly displaced supercells, with Born charges found by perturbation theory with r²SCAN.", "The heat capacity is 2.59 MJ/(m³ K). In displacements as large as classical thermal motion's, the cubic forces are 25% of the harmonic ones. The strongest bonds set that figure, which says little of a loosely held atom. Over all the modes, most of which carry little heat, the phonons' widths are on average 13.6% of their frequencies, and would be 5.6% without four-phonon scattering. Four-phonon collisions make 21% of the scattering of those that carry the heat.", "Half of the heat is carried by phonons below 40 cm⁻¹, and nine tenths below 80, in a spectrum that reaches 841 and whose widest gap runs from 449 to 772. Half is carried by free paths of over 5.2 nm, in modes that hold 0.61% of the heat capacity. Half is carried by phonons that are faster than 2.1 km/s, and half by those that live longer than 2.3 ps. These medians follow whichever modes still carry the heat, so more scattering can raise them.", "By frequency, in steps of 20 cm⁻¹ from zero, the shares of the heat are 14, 31, 32, 13, 4 and 2%, with 4% above 120. By branch, counted from the lowest at each wavevector, the first 6 carry 39, 23, 23, 3, 3 and 1%, and the other 54 together 9%.", "These are the 8 modes with the largest shares of the heat on this mesh of 343 wavevectors, each with its number of equivalent wavevectors, its frequency, speed and lifetime, and their joint share: branch 1 at q = (1/7, 0, 0), ×6, 15 cm⁻¹, 2.2 km/s, 18 ps, 9.3%; branch 3 at q = (1/7, 1/7, 0), ×12, 40 cm⁻¹, 3.8 km/s, 2.8 ps, 7.3%; branch 1 at q = (1/7, 1/7, 0), ×12, 23 cm⁻¹, 2.2 km/s, 7.0 ps, 6.5%; branch 3 at q = (1/7, 0, 0), ×6, 30 cm⁻¹, 4.1 km/s, 2.8 ps, 5.1%; branch 2 at q = (1/7, 0, 0), ×6, 16 cm⁻¹, 2.1 km/s, 10 ps, 5.1%; branch 3 at q = (1/7, 1/7, 1/7), ×8, 49 cm⁻¹, 3.6 km/s, 2.6 ps, 3.8%; branch 1 at q = (2/7, 1/7, 1/7), ×24, 39 cm⁻¹, 2.1 km/s, 2.2 ps, 2.8%; branch 1 at q = (2/7, 0, 1/7), ×12, 35 cm⁻¹, 2.0 km/s, 4.6 ps, 2.7%. The modes nearest Γ also stand for the longer waves that the mesh misses, so their shares, and those of the lowest frequencies, depend on the mesh. The four-phonon rates are sampled at random, so the lifetime and share of a mode that is scattered mostly that way can be far off.", "It would be 22% higher without four-phonon scattering, the same with one isotope of each element, and the same by relaxation times, which treat every collision as resisting the flow. Tunnelling between modes gives 49% of it, or 0.40 W/(m K), which is left out of the shares of the heat above. Our own correction for the longest sound waves, which phono3py's mesh samples poorly, gives 8% of the conductivity. In grains of 100 nm, whose walls scatter every phonon, it is 0.78 W/(m K), or 95% as much. That includes 0.40 W/(m K) of tunnelling, which was calculated again with the walls' scattering added to the modes' widths. Of the heat in those grains, tunnelling aside, half is carried below 41 cm⁻¹ and nine tenths below 86, and the lowest three branches carry 83%. Tunnelling isn't calculated again for the mean values without four-phonon scattering and with one isotope of each element, but is held at 0.40 W/(m K).", "By the fitted force constants, the lowest optical mode at Γ is 69 cm⁻¹, with 48% of its kinetic energy on Br, 38% on O and 15% on Na; and the lowest mode of the waves that double the cell, at X, is 50 cm⁻¹, moving the atoms mostly across the wavevector, with 51% of its kinetic energy on Br, 35% on O and 14% on Na. A mode can be low because its atoms are heavy, so these shares needn't show which atom is held most loosely.", "At 600 K its phonons are strongly damped. Heat then also shifts their frequencies, which is left out, and can change the value by a third or more.", "A separate calculation of its harmonic spectrum, by frozen waves, found no imaginary mode at its own wavevectors."]}, "run_times": {"this_property": ["Drawing of randomly displaced supercells: 2 s on 4 vCPUs (AMD EPYC).", "r²SCAN single point, 68 runs: from 8 s (80 atoms, 4 k-points) to 29 s (100 atoms, 2×2×2 k-mesh) on 16 vCPUs (AMD EPYC), summing to 14 min.", "r²SCAN single point, 6 runs (60 atoms, 4 k-points): 16 to 20 s each on 4 vCPUs (AMD EPYC), summing to 1.8 min.", "r²SCAN DFPT permittivity and Born charges with their ground state (20 atoms, 32 k-points, further k-points of its own for the field's response): 11 s on 16 vCPUs (AMD EPYC).", "phono3py and FourPhonon, phonon Boltzmann transport with three-phonon scattering and randomly sampled four-phonon processes, after a fit of force constants to given forces (20 atoms, 343 three-phonon q-points): 2.8 min on 16 vCPUs (AMD EPYC).", "Together these used 4.6 vCPU-hours."]}}